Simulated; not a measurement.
{"formula": "ZnO", "space_group": "P6_3mc", "property": "point defect", "of": {"defect": "Na on Zn's site"}, "method": {"name": "r²SCAN supercell at one k-point, searched from several starting structures in PBEsol, corrected for its size, and set against HSE06's band edges", "program": "VASP 6.6.1, with our DFT code for the band edges and the permittivity, and pydefect 0.10.1 for the correction", "known_error": "Twenty-four acceptors' levels were 0.26 eV from measured ones on average, and mostly too deep, and localised holes were up to 0.8 eV too deep; formation energies were 0.5 eV off for Schottky and Frenkel pairs, nearly all in halides, and a like calculation of neutral oxygen vacancies was 0.8 eV off."}, "notes": ["Charges from +1 to −1 were calculated, in a supercell of 72 atoms whose images lie 9.7 Å apart. There, at one mean-value k-point, away from Γ, VASP relaxed ten defect structures with PBEsol, and then, with r²SCAN, the best at each charge that the defect held. A relaxation stops, often at its first step in the second functional, once it is predicted to gain under 4 meV more in the first or 8 meV in the second, and that gain is counted. One that runs out of steps may have up to 50 meV left. The size correction (after Kumagai and Oba) uses a static permittivity of 8.8 to 9.7 by axis.", "The remaining notes are on the crystal's structure and ground state.", "The gap of an oxide of Zn, Cd, In or tetravalent Sn in r²SCAN is often half the real one."], "caution": "Some of these results are doubtful; see the notes after them.", "structure": {"cell": {"a": 3.235, "c": 5.212}, "sites": [["Zn", "2b", "1/3", "2/3", 0], ["O", "2b", "1/3", "2/3", 0.3795]], "relaxed_in": "r²SCAN", "starting_structure": "a measured one from the Crystallography Open Database"}, "values": {"host_band_gap_eV": 2.53, "stable_charges": [0, -1], "further_charges_may_be_stable": true, "transition_levels": [{"charges": "0/-1", "above_valence_band_eV": null, "below_conduction_band_eV": null}], "formation_energy_with_fermi_level_at_valence_band_top_eV": {"0": null, "-1": 2.29}, "formation_energy_with_fermi_level_in_mid_gap_eV": 1.03, "growth_for_these_energies": {"favours_the_defect": "most", "chemical_potentials_from_elements_at_0_K_eV": {"Na": -1.73, "Zn": -2.17}, "in_equilibrium_with": ["O₂ gas at 1000 K and 1 bar", "solid Na₂Zn₂O₃ from the Materials Project"]}, "unpaired_electrons": {"0": 1, "-1": 0}}, "ground_state": {"method": "r²SCAN", "program": "our DFT code", "energy_above_hull_meV_per_atom": 0, "magnetic_order": "none"}, "notes_on_the_results": {"notes": ["Aligned by the mean electrostatic potential, HSE06's valence-band top lies 0.92 eV below r²SCAN's, and its conduction-band bottom 0.38 eV above r²SCAN's, whose gap is 1.23 eV with the supercell's settings. Unless it is said below, a deep level stays put while those edges move, so its depth changes by that edge's shift.", "With r²SCAN, VASP also ran the states that are stable or nearly so in a larger supercell, of 140 atoms whose images lie 12.4 Å apart, but at a charge of 0, a carrier that was held in the first cell didn't stay localised there. So they all keep the first cell's energies, of which that state's is less sure than usual.", "It isn't known whether the defect can turn positive.", "At a charge of −1, it has 4 O at 2.14 to 2.17 Å, where Zn had 4 O at 1.97 Å. At a charge of 0 the defect has the localised hole. 22% of its orbital is on one O, with 23% in all on three more O nearby. The first O's 3 bonds to Zn, of 1.92 Å, lengthen by between 0.01 and 0.03 Å, and its bond to Na, of 2.14 Å, lengthens by 0.04 Å.", "The following capture's numbers are only for information, and aren't settled, since the energy of one of its two charges isn't. At a charge of 0 the defect can capture an electron from the conduction-band bottom, which frees 1.85 eV. The atoms then move, by 1.1 amu^½ Å in mass-weighted distance, and give 0.40 eV to phonons, so the emission peaks at 1.44 eV. Of that relaxation, 0.26 eV is the correction for the cell's size, mostly for the ions' polarisation beyond it. The motion and its forces are only those within the cell. By the forces that set off that motion, the phonons' mean energy is 58 meV, and so the Huang–Rhys factor is 6.9. That makes the band 0.36 eV wide at half its height in the cold, and 0.40 eV at 300 K. The two states' parabolas cross 1.3 eV up, which is the classical barrier to capture without light. Any error in HSE06's gap passes into these energies.", "At a charge of 0 the hole was trapped only in the first supercell, so it may be shallow, and that charge's energy and levels aren't settled.", "These numbers aren't settled, and are only for information. With the Fermi level at the valence-band top, the formation energy came out at 1.61 eV at a charge of 0. A localised carrier's energy is from an orbital of the distorted cell without it, and moves with its band edge from r²SCAN to HSE06. Counted from the valence-band top, the runs put the level (0/−1) at 0.68 eV.", "With the Fermi level at the valence-band top, the formation energy is 2.80 eV at a charge of +1. By these runs that charge is never stable, and in a larger cell the defect may not keep it.", "O₂ is taken as no richer than at 1000 K and 1 bar, and all else is at 0 K. With the Fermi level less than 0.23 eV below the conduction-band bottom its energy is below zero, so it would form until it had pushed the Fermi level back.", "Only the nearest neighbours are listed, so longer bonds may be left out. HSE06 often makes so wide a gap too narrow, by a few tenths of an eV or, in the widest, by over 2 eV, so levels may lie further from one edge or both than is given, and one just inside the true gap may be missed. The edges' error also passes into the formation energies of charged states, and of those with a shallow or localised carrier."]}, "run_times": {"this_property": ["Our DFT code, r²SCAN single point (4 atoms, 245 k-points): 4 s on 4 vCPUs (Intel Xeon Platinum 8488C).", "Our DFT code, HSE06 single point with band energies (4 atoms, 405 k-points, bands at 1 k-point): 16 s on 16 vCPUs (AMD EPYC).", "Our DFT code, r²SCAN single point with band energies (4 atoms, 486 k-points, bands at 4 k-points): 6 s on 4 vCPUs (Intel Xeon Platinum 8488C).", "Our DFT code, r²SCAN DFPT Γ-point phonons, permittivity and Born charges with their ground state (4 atoms, 600 k-points, 600-point k-mesh for the density and further k-points of its own for the field's response): 44 s on 4 vCPUs (Intel Xeon).", "pydefect, finite-size charge corrections, 14 runs: 2 to 3 s each on 4 vCPUs, summing to 32 s.", "Its runs, timed or not, include those on the perfect crystal, and any on an element, but not those behind its hull of competing phases."]}}